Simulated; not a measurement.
{"film": "amorphous In–Zn oxide (In:Zn = 5:1)", "defect": "none", "method": "Plane-wave PAW DFT in VASP 6.6.1, with the potentials In_d, Ga_d_GW, Zn, O and H, at 450 eV, in a periodic amorphous cell of about 72 metal atoms, made self-consistent at the one k-point (¼, ¼, ¼). Each run begins with a rough one in PBEsol, which in a charged cell gives a BRMIX warning, as it starts from neutral atoms. Every run is a single point at a structure that r²SCAN relaxed in our DFT code, in a cell that a learned potential had quenched. r²SCAN and LAK are meta-GGAs, and HSE06 is a screened hybrid. A quadrupole coupling, as NMR sees it, is C_Q = eQV_zz/h, where V_zz is the largest principal value in size of the electric field gradient at the nucleus, with the atoms at rest and no spin. η is that tensor's asymmetry, from 0 to 1, and near 1 the sign of C_Q means little. Q is 2.85783 for ²H, −25.58 for ¹⁷O, 772 for ¹¹⁵In, 107 for ⁷¹Ga and 122 for ⁶⁷Zn, in mb (Pyykkö, Mol. Phys. 116, 1328, 2018), the last good to 8%. The cores are frozen, so their polarisation is left out. Semicore r²SCAN frees the s and p shells under the metals' d shells, with their _sv_GW potentials at 520 eV. In, Ga and Zn count as bonded to O within 2.65, 2.35 and 2.5 Å, and to H within 2.45, 2.2 and 2.25, and H to O within 1.3.", "film's_making": "The film is modelled by 7 cubic, periodic and stoichiometric cells of 174 atoms, with no surface and no hydrogen of their own. A learned potential cooled each from a melt, at 30 K/ps from 1,900 to 700 K, at no pressure. Most compositions were cooled more slowly, but those like this one then tend to crystallise. 1 more of this film's cells was dropped for beginning to crystallise. r²SCAN relaxed the cells to zero pressure, though a cube keeps a shear stress of about 1 GPa, and aged them: it put a vacancy (neutral, and +2) or a proton at each O, or a hydride beside each metal atom, relaxed, undid that and relaxed again, and kept any form that was over 0.04 eV lower with no O–O or metal–metal bond. A wider search can still find lower ones. A sputtered or ALD film isn't made so, and its structure may differ.", "known_errors": "Against PySCF's r²SCAN with all electrons in 11 small molecules, the gradients at In, Ga and Zn were on average 10 to 12% too small with the usual potentials, and 2 to 4% with semicore ones, which free the next s and p shells. With either they were about 4% too small at O, and 3% too large at H. In four cells of amorphous InGaZnO₄, semicore potentials raised In's by 10%, Ga's by 9% and Zn's by 4%. No value here is corrected for that. In five defects' cells with the usual potentials, a cutoff of 600 eV or four k-points moved an element's in r²SCAN by under 1% on average. No larger cell was tried, and no second code has repeated a film.", "lab_check": "Against seven measured couplings of Zn, Ga and O in crystalline oxides and hydroxides, r²SCAN's median miss was 20%, which misses our bar of 15%, LAK's 20% and HSE06's 18%. r²SCAN's were 20 to 26% too small at three Ga, 43% at the one Zn, and up to 17% too large at three O. With semicore potentials, which we tried afterwards, its median miss was 18%. We found none at In or H, or in a film.", "series": "Quadrupole couplings: perfect cells of amorphous In–Zn oxide (In:Zn = 5:1)", "cell": {"name": "cell 4", "atoms": "In60 Zn12 O102", "side_Å": 13.25, "film's_density_g/cm³": 6.63}, "¹¹⁵In": {"columns": "the atom (and its neighbours), its shortest and longest bonds in Å, C_Q in MHz in r²SCAN, LAK, HSE06 and semicore r²SCAN, and η in r²SCAN", "rows": ["0 (6 O) 2.11 2.45 153 151 160 -166 0.89", "1 (5 O) 2.04 2.23 -327 -325 -348 -346 0.96", "2 (6 O) 2.16 2.39 147 145 156 171 0.76", "3 (6 O) 2.07 2.43 183 181 190 199 0.63", "4 (5 O) 2.08 2.15 198 196 207 213 0.35", "5 (5 O) 2.09 2.16 218 217 228 244 0.70", "6 (5 O) 2.07 2.22 204 202 215 -209 0.96", "7 (6 O) 2.04 2.27 -192 -190 -203 204 0.98", "8 (5 O) 2.04 2.29 -192 -191 -204 -208 0.71", "9 (6 O) 2.11 2.44 165 165 171 185 0.71", "10 (6 O) 2.07 2.36 -235 -234 -249 -246 0.83", "11 (6 O) 2.07 2.38 190 188 199 202 0.57", "12 (6 O) 2.13 2.33 136 135 143 151 0.72", "13 (6 O) 2.12 2.32 190 189 201 210 0.35", "14 (4 O) 2.03 2.16 265 261 282 274 0.39", "15 (6 O) 2.10 2.23 104 104 108 -107 0.96", "16 (5 O) 2.05 2.34 -351 -349 -373 -387 0.43", "17 (6 O) 2.12 2.31 89 89 96 111 0.37", "18 (6 O) 2.07 2.33 -178 -176 -187 -185 0.61", "19 (6 O) 2.11 2.30 204 203 213 216 0.58", "20 (6 O) 2.07 2.58 160 159 169 164 0.67", "21 (5 O) 2.07 2.29 -136 -136 -144 -149 0.93", "22 (5 O) 2.07 2.24 -212 -207 -225 -240 0.75", "23 (5 O) 2.08 2.22 231 228 241 256 0.28", "24 (6 O) 2.07 2.63 -320 -317 -339 -349 0.30", "25 (5 O) 2.12 2.22 203 201 213 225 0.87", "26 (6 O) 2.12 2.43 -242 -238 -257 -262 0.57", "27 (6 O) 2.15 2.28 -71 -70 -75 -87 0.83", "28 (5 O) 2.04 2.24 94 92 99 101 0.28", "29 (6 O) 2.18 2.29 -104 -102 -109 -109 0.35", "30 (6 O) 2.12 2.29 169 167 177 173 0.53", "31 (6 O) 2.10 2.25 -139 -138 -148 -163 0.63", "32 (6 O) 2.12 2.34 216 215 228 229 0.79", "33 (6 O) 2.12 2.25 150 149 158 172 0.69", "34 (5 O) 2.07 2.15 -102 -101 -108 -103 0.75", "35 (6 O) 2.08 2.33 -242 -241 -252 249 0.94", "36 (6 O) 2.08 2.55 -202 -203 -212 -211 0.65", "37 (6 O) 2.09 2.43 103 102 103 104 0.23", "38 (4 O) 2.04 2.17 -311 -308 -328 -329 0.34", "39 (6 O) 2.14 2.46 -62 -62 -66 -80 0.64", "40 (5 O) 2.07 2.37 -191 -190 -203 -207 0.77", "41 (5 O) 2.09 2.16 -187 -184 -198 -206 0.72", "42 (6 O) 2.10 2.44 190 187 200 207 0.59", "43 (6 O) 2.06 2.61 149 148 156 152 0.82", "44 (5 O) 2.07 2.20 -131 -129 -139 -138 0.30", "45 (6 O) 2.12 2.37 82 82 86 -81 0.89", "46 (5 O) 2.14 2.29 137 135 145 155 0.20", "47 (6 O) 2.12 2.34 -128 -126 -136 144 0.99", "48 (5 O) 2.07 2.23 -141 -140 -148 -164 0.31", "49 (6 O) 2.12 2.34 -182 -181 -191 -193 0.94", "50 (6 O) 2.12 2.37 -182 -181 -193 189 0.85", "51 (4 O) 2.00 2.13 -204 -201 -216 -220 0.95", "52 (6 O) 2.11 2.42 176 173 187 196 0.28", "53 (5 O) 2.11 2.28 306 302 321 348 0.65", "54 (5 O) 2.07 2.15 220 218 234 244 0.34", "55 (5 O) 2.06 2.25 -235 -233 -250 -261 0.40", "56 (6 O) 2.08 2.41 217 216 228 230 0.93", "57 (5 O) 2.06 2.29 -204 -202 -216 -229 0.61", "58 (5 O) 2.02 2.36 325 323 344 344 0.93", "59 (6 O) 2.05 2.62 288 285 301 322 0.84"], "mean_size_of_C_Q_MHz": {"all": {"r²SCAN": 188, "LAK": 186, "HSE06": 198, "semicore r²SCAN": 204}, "the 3 with 4 O": {"r²SCAN": 260, "LAK": 257, "HSE06": 275, "semicore r²SCAN": 274}, "the 22 with 5 O": {"r²SCAN": 207, "LAK": 205, "HSE06": 218, "semicore r²SCAN": 226}, "the 35 with 6 O": {"r²SCAN": 170, "LAK": 168, "HSE06": 179, "semicore r²SCAN": 183}}}, "⁶⁷Zn": {"columns": "the atom (and its neighbours), its shortest and longest bonds in Å, C_Q in MHz in r²SCAN, LAK, HSE06 and semicore r²SCAN, and η in r²SCAN", "rows": ["60 (4 O) 1.84 2.05 -26.0 -26.3 -27.2 -25.9 0.28", "61 (4 O) 1.91 2.04 29.0 29.6 29.4 29.0 0.12", "62 (5 O) 1.93 2.14 -13.0 -13.2 -13.3 -13.4 0.54", "63 (4 O) 1.92 2.19 40.0 40.7 40.1 42.4 0.58", "64 (5 O) 1.99 2.39 16.6 17.1 17.1 17.2 0.91", "65 (4 O) 1.85 2.07 -25.8 -26.0 -26.9 -26.2 0.87", "66 (4 O) 1.89 2.07 -23.5 -23.7 -24.9 -24.2 0.59", "67 (4 O) 1.97 2.08 -18.3 -18.5 -18.7 -19.3 0.65", "68 (4 O) 1.85 2.00 24.3 24.7 24.6 25.5 0.77", "69 (4 O) 1.92 2.05 17.3 17.6 17.5 18.0 0.48", "70 (5 O) 2.00 2.20 -18.1 -18.4 -18.7 -19.0 0.82", "71 (5 O) 2.01 2.35 28.0 28.6 28.0 29.6 0.59"], "mean_size_of_C_Q_MHz": {"all": {"r²SCAN": 23.3, "LAK": 23.7, "HSE06": 23.9, "semicore r²SCAN": 24.1}, "the 8 with 4 O": {"r²SCAN": 25.5, "LAK": 25.9, "HSE06": 26.2, "semicore r²SCAN": 26.3}, "the 4 with 5 O": {"r²SCAN": 18.9, "LAK": 19.3, "HSE06": 19.3, "semicore r²SCAN": 19.8}}}, "¹⁷O": {"columns": "the atom (and its neighbours), its shortest and longest bonds in Å, C_Q in MHz in r²SCAN, LAK, HSE06 and semicore r²SCAN, and η in r²SCAN", "rows": ["72 (In2Zn2) 1.96 2.39 1.51 1.34 1.67 1.50 0.95", "73 (In4) 2.08 2.33 1.93 1.84 2.00 1.93 0.54", "74 (In2Zn) 1.93 2.14 1.80 1.65 1.93 1.81 0.83", "75 (In3Zn) 2.04 2.19 2.15 1.91 2.38 2.16 0.84", "76 (In3) 2.04 2.15 5.32 4.94 5.59 5.31 0.43", "77 (In4) 2.10 2.34 2.47 2.36 2.59 2.45 0.36", "78 (In4) 2.07 2.37 2.21 2.13 2.29 2.18 0.58", "79 (In3) 2.07 2.14 5.31 4.87 5.62 5.30 0.41", "80 (In4) 2.14 2.28 -1.60 -1.46 -1.73 -1.59 0.96", "81 (In3) 2.12 2.27 4.72 4.31 5.05 4.73 0.40", "82 (In3Zn) 2.07 2.29 2.94 2.71 3.16 2.92 0.87", "83 (In4) 2.10 2.26 1.38 1.23 1.45 1.36 0.18", "84 (In3) 2.13 2.21 -2.23 -2.05 -2.38 -2.22 0.74", "85 (In3Zn) 2.07 2.19 1.88 1.74 2.03 1.86 0.72", "86 (In4) 2.12 2.26 2.10 1.90 2.30 2.09 0.68", "87 (In4) 2.10 2.54 -2.29 -2.05 -2.49 -2.29 0.85", "88 (In4) 2.07 2.36 1.93 1.75 2.09 1.93 0.73", "89 (In4) 2.10 2.22 1.69 1.58 1.79 1.68 0.96", "90 (In3) 2.07 2.07 5.84 5.38 6.13 5.83 0.61", "91 (In3Zn) 1.99 2.29 2.43 2.32 2.48 2.42 0.93", "92 (In3Zn) 2.00 2.27 3.39 3.19 3.53 3.38 0.86", "93 (In3) 2.05 2.18 5.85 5.33 6.20 5.85 0.56", "94 (In3Zn) 2.12 2.35 -3.32 -3.17 -3.48 -3.31 0.57", "95 (In4Zn) 2.05 2.37 -1.77 -1.71 -1.81 -1.76 0.94", "96 (In4) 2.05 2.32 -2.84 -2.68 -2.97 -2.83 0.69", "97 (In2Zn2) 1.91 2.18 2.25 2.21 -2.32 2.23 0.98", "98 (In2Zn) 1.96 2.16 -3.96 -3.62 -4.30 -3.95 0.78", "99 (In4) 2.16 2.43 2.19 2.03 2.34 2.18 0.51", "100 (In4) 2.16 2.29 2.35 2.23 2.48 2.36 0.50", "101 (In3Zn) 2.07 2.23 1.19 1.10 1.32 1.18 0.50", "102 (In4) 2.08 2.23 2.82 2.63 2.99 2.80 0.89", "103 (In3Zn) 2.03 2.32 4.52 4.29 4.74 4.53 0.55", "104 (In3Zn) 2.02 2.29 0.91 0.86 0.92 0.90 0.16", "105 (In3Zn) 2.01 2.24 2.56 2.45 2.71 2.55 0.70", "106 (In3Zn) 1.95 2.23 2.71 2.59 2.77 2.69 0.28", "107 (In3) 2.07 2.22 5.54 5.17 5.80 5.52 0.45", "108 (In3Zn) 2.15 2.20 2.80 2.58 2.98 2.79 0.60", "109 (In3) 2.06 2.16 4.87 4.53 5.12 4.86 0.76", "110 (In4) 2.08 2.25 2.31 2.16 2.39 2.28 0.68", "111 (In4) 2.06 2.32 -1.97 -1.80 -2.13 -1.96 0.56", "112 (In3Zn) 1.92 2.22 -2.03 -1.92 -2.18 -2.02 0.87", "113 (In4) 2.10 2.29 3.34 3.07 3.59 3.33 0.32", "114 (In4) 2.10 2.33 1.67 1.55 1.79 1.66 0.74", "115 (In3Zn) 2.14 2.44 3.56 3.28 3.83 3.56 0.88", "116 (In3) 2.05 2.09 5.01 4.53 5.31 4.99 0.14", "117 (In4) 2.14 2.29 1.80 1.70 1.91 1.78 0.73", "118 (In2Zn) 1.84 2.07 4.06 3.63 4.32 4.06 0.55", "119 (In3Zn) 2.11 2.20 2.20 2.01 2.38 2.20 0.29", "120 (In3Zn) 2.10 2.12 2.99 2.79 3.18 2.98 0.19", "121 (In4) 2.10 2.27 2.50 2.29 2.60 2.47 0.45", "122 (In4) 2.15 2.29 0.94 0.90 0.97 0.93 0.70", "123 (In4) 2.08 2.27 -1.98 -1.87 -2.06 -1.97 0.65", "124 (In3) 2.18 2.26 2.15 1.94 2.36 2.15 0.43", "125 (In4) 2.13 2.41 -3.35 -3.16 -3.53 -3.34 0.17", "126 (In4) 2.09 2.42 2.82 2.66 -2.94 2.80 0.97", "127 (In4) 2.15 2.24 1.26 1.25 1.28 1.25 0.74", "128 (In4) 2.16 2.39 2.69 2.42 2.96 2.68 0.69", "129 (In3) 2.09 2.15 5.36 5.00 5.66 5.35 0.67", "130 (In4) 2.19 2.44 2.56 2.35 2.75 2.56 0.70", "131 (In4) 2.08 2.37 3.30 3.05 3.51 3.30 0.65", "132 (In4) 2.07 2.38 2.81 2.67 2.92 2.80 0.21", "133 (In3Zn) 2.02 2.20 2.45 2.33 2.59 2.44 0.83", "134 (In4) 2.15 2.20 1.73 1.66 1.78 1.72 0.32", "135 (In3) 2.07 2.12 5.87 5.45 6.16 5.85 0.32", "136 (In4) 2.12 2.63 3.17 2.91 3.38 3.17 0.21", "137 (In2Zn2) 1.97 2.34 2.34 2.15 2.50 2.33 0.77", "138 (In3Zn) 1.93 2.30 3.84 3.58 4.05 3.83 0.69", "139 (In3) 2.08 2.14 4.93 4.47 5.27 4.92 0.33", "140 (In4) 2.08 2.61 3.59 3.37 3.79 3.59 0.59", "141 (In3) 2.03 2.21 3.41 3.21 3.57 3.40 0.69", "142 (In2Zn) 1.85 2.04 5.06 4.55 5.37 5.06 0.18", "143 (In3Zn) 2.08 2.17 2.77 2.57 2.94 2.76 0.72", "144 (In2Zn2) 1.97 2.28 -3.09 -3.05 -3.17 -3.08 0.91", "145 (In2Zn2) 2.00 2.26 -1.77 -1.72 -1.78 -1.77 0.30", "146 (In4) 2.18 2.31 -0.96 -0.88 -1.05 -0.95 0.70", "147 (In2Zn) 1.92 2.07 4.91 4.56 5.13 4.90 0.58", "148 (In4) 2.12 2.43 1.59 1.41 1.76 1.59 0.38", "149 (In3Zn) 2.04 2.45 4.34 3.95 4.62 4.33 0.16", "150 (In3) 2.02 2.10 4.95 4.58 5.21 4.94 0.43", "151 (In3Zn) 2.04 2.36 1.96 1.71 2.15 1.97 0.77", "152 (In2Zn) 1.89 2.12 6.38 5.94 6.66 6.37 0.57", "153 (In3Zn) 2.03 2.39 4.52 4.26 4.71 4.50 0.13", "154 (In4) 2.17 2.29 2.66 2.55 2.76 2.65 0.25", "155 (In2Zn) 1.85 2.15 3.57 3.27 3.83 3.57 0.41", "156 (In4) 2.07 2.23 -3.01 -2.81 -3.17 -2.99 0.42", "157 (In4) 2.19 2.34 2.07 1.99 2.17 2.08 0.81", "158 (In3) 2.06 2.17 4.22 3.86 4.50 4.21 0.49", "159 (In2Zn2) 2.05 2.22 4.00 3.59 4.33 3.99 0.21", "160 (In3) 2.08 2.11 3.85 3.56 4.10 3.82 0.38", "161 (In2Zn2) 1.97 2.22 3.10 2.93 3.28 3.10 0.84", "162 (In3) 2.00 2.12 4.25 3.89 4.50 4.25 0.67", "163 (In5) 2.12 2.62 3.72 3.55 3.90 3.72 0.65", "164 (In4) 2.08 2.30 -2.55 -2.40 -2.73 -2.53 0.26", "165 (In3Zn) 2.09 2.16 -3.04 -2.83 -3.24 -3.02 0.64", "166 (In3Zn) 2.00 2.43 5.57 5.16 5.91 5.56 0.03", "167 (In4) 2.15 2.34 1.89 1.70 2.10 1.90 0.40", "168 (In4) 2.11 2.44 2.09 1.94 2.24 2.09 0.36", "169 (In3Zn) 1.98 2.23 -2.13 -1.99 -2.31 -2.12 0.70", "170 (In2Zn2) 1.94 2.12 2.33 2.14 2.52 2.33 0.19", "171 (In2Zn2) 1.97 2.16 -1.43 -1.37 -1.51 -1.44 0.50", "172 (In4) 2.11 2.46 3.41 3.28 3.52 3.40 0.38", "173 (In2Zn) 2.00 2.10 3.33 3.11 3.54 3.33 0.38"], "mean_size_of_C_Q_MHz": {"all": {"r²SCAN": 3.02, "LAK": 2.8, "HSE06": 3.2, "semicore r²SCAN": 3.01}, "the 26 with 3 metals": {"r²SCAN": 4.49, "LAK": 4.13, "HSE06": 4.75, "semicore r²SCAN": 4.48}, "the 74 with 4 metals": {"r²SCAN": 2.51, "LAK": 2.34, "HSE06": 2.66, "semicore r²SCAN": 2.5}}}, "run_times": ["r²SCAN ground state, with core levels and field gradients, in VASP (174 atoms): 573 s on 16 vCPUs (Intel Xeon).", "LAK ground state, with core levels and field gradients, in VASP (174 atoms): 756 s on 16 vCPUs (Intel Xeon).", "HSE06 ground state, with core levels and field gradients, in VASP (174 atoms): 2,139 s on 16 vCPUs (AMD EPYC).", "semicore r²SCAN ground state, with core levels and field gradients, in VASP (174 atoms): 2,655 s on 16 vCPUs (Intel Xeon)."]}